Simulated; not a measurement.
{"title": "On bare amorphous Al₂O₃, one Al atom takes 3 Cl and then 1 TMEDA", "sort": "ligand addition", "process": "A model of a step in thermal atomic layer etching. Materials and reagents are varied systematically, so this pair needn't be a known or workable etch.", "surface": "bare amorphous Al₂O₃. The reacting atom is one of the top Al atoms, chosen for its low coordination. It starts with 3 O as neighbours.", "notation": "Each energy is that of its equation's right side less the left, so it's negative where energy is released. What isn't in square brackets is a gas. TMEDA is tetramethylethylenediamine.", "series": [{"series": "On oxides, a metal atom takes 3 Cl and then 1 TMEDA", "what_changes": "the surface", "here": "bare amorphous Al₂O₃"}, {"series": "On bare amorphous Al₂O₃, one Al atom takes 3 Cl and then 1 of a neutral base", "what_changes": "the ligand", "here": "TMEDA"}], "method": {"slab": "The slab was cut from a glass that the learned potential PET-MAD-S 1.6 quenched from the melt, and that r²SCAN+rVV10 relaxed to zero stress. Its lower part is held, and carries three split water molecules. That potential placed the water, and annealed the slab, and r²SCAN+rVV10 then chose among several forms. For this record DFT relaxed all but the 52 held atoms of the slab's 99 (Al₃₆H₆O₅₇), in a periodic cell of 10.36 by 10.70 Å at 90° (1.11 nm²) that is 30 Å high.", "dft": "Plane-wave PAW DFT in our DFT code, with a cutoff of 570 eV (around which the plane waves fade out), the Γ point alone, Gaussian smearing of 0.02 eV and a dipole correction. Each gas is one molecule in a box, at the same cutoff. Structures were converged on r²SCAN+rVV10's own forces, to 0.03 eV/Å unless a doubt says otherwise, by our optimiser, in which a learned potential only chooses the next point. Each energy is then a single point with a search for lower electronic states, magnetic ones included. The values in HSE06-D3(BJ), rev-vdW-DF2, RPBE and ωB97M-V are such single points on r²SCAN+rVV10's structures, and not those methods' own minima or saddles. RPBE has no dispersion term, so can put a state that dispersion binds, as it does a large adsorbed molecule, far too high.", "search": "Each changed surface was searched with the potential PET-MAD-S 1.6, learned from r²SCAN without spin, with D3(BJ) added, in 624 to 864 relaxations from random starts, short hot dynamics, ligands placed anew, hops of anions and hops of protons. Only forms in which every ligand is whole and bonded to the reacting atom, and no other metal atom has moved by over 1.6 Å, were counted. Those counts include a deeper search, from new starts and with more moves of anions, for the surface with 3 Cl on its Al atom and 3 H on its O atoms, the surface with 3 Cl and 1 TMEDA on its Al atom and 3 H on its O atoms and the surface without its Al atom and with 3 H in its place. Some of its starts had the Cl and OH where other ligands' searches had put them. The vacancy was also searched without the limit on moves, which gained 0.1 eV at most. More starts were then made from these states' forms and their relatives' (with other ligands, or more or fewer, on this slab or a like one), and most were first relaxed and ranked with a second learned potential. Such a start led DFT to the given form of [the surface with 3 Cl and 1 TMEDA on its Al atom and 3 H on its O atoms]. This record's counts and times leave out that ranking, and the starts that weren't kept. Molecules' shapes and spins were searched with the learned potential OrbMol-v2. DFT relaxed the lowest one or few of each, and its own lowest is given. A lower form may exist."}, "known_errors": ["This sort of step hasn't been checked against measurements on surfaces.", "A search with twice the effort and another seed led DFT to a form of one of the changed surfaces over 0.1 eV lower in 11 of 46 repeated cases (by up to 1.33 eV). Those repeats were made without any deeper search. On halides, slabs with 1.5 to 2.1 times the atoms changed 12 cases' energies by 0.076 eV on average (2.1% of their mean size), and by at most 0.22. VASP, on the same structures and where it found the same total moments, changed 26 cases' energies by 0.035 eV on average (1.3% of their mean size), and by at most 0.18. A finer k-mesh changed 24 cases' energies by 0.007 eV on average (0.2% of their mean size), and by at most 0.08.", "With two or more ligands on the atom, one search alone can miss a far lower form. ", "Molecules and crystals passed our check of the changes between like cases, against measured or tabulated enthalpies, which include the vibrations that these energies lack. r²SCAN+rVV10's mean errors, with their shares of the enthalpies' mean size, were 0.17 eV (5%) for 19 sublimations of halides, 0.10 eV (9%) for 13 gaseous dimers and adducts, 0.31 eV (33%) for 9 gas reactions that each exchange two to four F for Cl (half of it from InF₃ alone) and 0.33 eV (35%) for 4 reactions that form gaseous acetylacetonates. In the first two groups its values mostly lie above the enthalpies. On r²SCAN+rVV10's structures the four shares were 4, 8, 50 and 52% in HSE06-D3(BJ); 11, 10, 39 and 46% in rev-vdW-DF2; 43, 42, 41 and 53% in RPBE; 4, 5, 35 and 24% in ωB97M-V.", "Energies are electronic ones, extrapolated to no smearing, with no zero-point, thermal or entropy terms and no spin–orbit coupling. They hold for this slab and coverage, and the slab's size wasn't varied for this case.", "These are differences between minima. No barrier was calculated, nor any decomposition of the ligands, and each gas is the one written molecule, though some would condense or form larger ones."], "doubts": ["This is one patch of 1.1 nm² of one glass, whose sites differ from each other and from other patches'.", "Some of these results are doubtful; see the notes after them."], "values": [{"quantity": "energy to take up the last ligand", "definition": "[the surface with 3 Cl on its Al atom and 3 H on its O atoms] + TMEDA → [the surface with 3 Cl and 1 TMEDA on its Al atom and 3 H on its O atoms]", "eV": {"r²SCAN+rVV10": -1.13, "HSE06-D3(BJ)": -1.08, "rev-vdW-DF2": -0.97, "ωB97M-V": -1.33}}, {"quantity": "energy for the atom to leave with its ligands", "definition": "[the surface with 3 Cl and 1 TMEDA on its Al atom and 3 H on its O atoms] → [the surface without its Al atom and with 3 H in its place] + AlCl₃(TMEDA)", "eV": {"r²SCAN+rVV10": 2.5, "HSE06-D3(BJ)": 2.59, "rev-vdW-DF2": 2.22, "RPBE": 0.06, "ωB97M-V": 2.74}, "agreement": "The 4 methods with dispersion agree on the sign, and span 0.52 eV, or 21% of r²SCAN+rVV10's value. RPBE, without dispersion, has the same sign as r²SCAN+rVV10."}, {"quantity": "energy of the whole removal from this site", "definition": "[the starting surface] + 3 HCl + TMEDA → [the surface without its Al atom and with 3 H in its place] + AlCl₃(TMEDA)", "eV": {"r²SCAN+rVV10": -4.01, "HSE06-D3(BJ)": -3.86, "rev-vdW-DF2": -3.6, "RPBE": -2.68, "ωB97M-V": -3.91}, "agreement": "The 4 methods with dispersion agree on the sign, and span 0.41 eV, or 10% of r²SCAN+rVV10's value. RPBE, without dispersion, has the same sign as r²SCAN+rVV10."}], "notes": ["In the search for the surface with 3 Cl on its Al atom and 3 H on its O atoms, the learned potential met a form 0.72 eV below its own lowest, in which a ligand was no longer bonded to the reacting atom, and which DFT didn't calculate. That form was passed over, so the state may be metastable.", "With 3 Cl, 1 proton lies under the surface, and no way there was calculated. So that state's energy isn't that of binding on top.", "With 3 Cl, 1 of the surface's own O has changed site. That state's energy includes this, on which the methods can differ much.", "With 3 Cl, the Al atom has moved 2.4 Å from its site.", "In the search for the surface with 3 Cl and 1 TMEDA on its Al atom and 3 H on its O atoms, the learned potential met a form 0.63 eV below the given one, in which a ligand was no longer bonded to the reacting atom, and which DFT didn't calculate. That form was passed over, so the state may be metastable.", "With 3 Cl and 1 TMEDA, 1 proton lies under the surface, and no way there was calculated. So that state's energy isn't that of binding on top.", "With 3 Cl and 1 TMEDA, 1 of the surface's own O has changed site. That state's energy includes this, on which the methods can differ much.", "With 3 Cl and 1 TMEDA, the Al atom has moved 2.4 Å from its site, and is already partly removed.", "Around the vacancy, 1 of the surface's own O has changed site. That state's energy includes this, on which the methods can differ much."], "states": {"about": "All of these are r²SCAN+rVV10's, unless a key names another method. An atom's number is its place in the cell, and a bonded neighbour is any atom within about 1.3 times the sum of the covalent radii. A slab's gap and edges are those of the whole thin slab at its k-points, surface states and underside included, so they aren't the material's own. Where a molecule has no bound empty level, its LUMO is a state of its box. The dipole is the whole cell's, and is positive where its positive end is on top. Numbers differ from state to state. Positions are those of the reacting atom, its ligands and their bonded neighbours, or of the atoms around a vacancy, with the vacuum along +z.", "each": [{"state": "the starting surface", "formula": "Al₃₆H₆O₅₇", "bonded_neighbours_Å": {"Al88": "O71 1.67, O82 1.67, O61 1.76"}, "bonds_that_tie_it_to_the_surface_Å": {"Al88": [1.67, 1.67, 1.76]}, "bader_charges_e": {"Al88": 2.54}, "gap_eV": {"r²SCAN+rVV10": 4.33, "HSE06-D3(BJ)": 5.39}, "band_edges_from_the_vacuum_eV": {"r²SCAN+rVV10": {"highest_filled": -7.2, "lowest_empty": -2.87}, "HSE06-D3(BJ)": {"highest_filled": -8.03, "lowest_empty": -2.64}}, "dipole_e_Å": -0.65, "positions_Å": "O61 0.70 5.59 14.79; O71 -1.60 6.80 16.09; O82 1.18 8.15 15.52; Al88 -0.02 6.99 15.59"}, {"state": "the surface with 3 Cl on its Al atom and 3 H on its O atoms", "formula": "Al₃₆H₉O₅₇Cl₃", "other_starts_relaxed_by_dft_lie_higher_by_eV": [0.13, 0.3, 0.41, 0.65, 0.65], "bonded_neighbours_Å": {"Al88": "O82 1.77, O81 1.87, Cl102 2.19, Cl104 2.30, Cl100 2.40", "H101": "O69 0.97", "H103": "O76 0.97", "H105": "O61 0.96"}, "bonds_that_tie_it_to_the_surface_Å": {"Al88": [1.77, 1.87]}, "ligands'_bonds_to_metal_atoms_Å": ["Cl: Cl100–Al75 2.25, Cl100–Al88 2.40", "Cl: Cl102–Al88 2.19", "Cl: Cl104–Al88 2.30, Cl104–Al89 2.37"], "rise_from_its_starting_place_Å": 0.82, "bader_charges_e": {"Al88": 2.53, "Cl100": -0.84, "Cl102": -0.82, "Cl104": -0.84, "sum over the ligands": -2.51}, "gap_eV": {"r²SCAN+rVV10": 4.47, "HSE06-D3(BJ)": 5.56}, "dipole_e_Å": -0.55}, {"state": "the surface with 3 Cl and 1 TMEDA on its Al atom and 3 H on its O atoms", "formula": "Al₃₆C₆H₂₅N₂O₅₇Cl₃", "other_starts_relaxed_by_dft_lie_higher_by_eV": [0.19, 0.32, 0.45, 0.7, 1.16, 1.24, 1.36, 1.39], "bonded_neighbours_Å": {"Al88": "O61 1.84, O90 1.86, N111 2.22, Cl104 2.29, Cl105 2.41, Cl103 2.43", "H100": "O69 0.97", "H101": "O67 0.98", "H102": "O82 0.96"}, "bonds_that_tie_it_to_the_surface_Å": {"Al88": [1.84, 1.86]}, "ligands'_bonds_to_metal_atoms_Å": ["Cl: Cl103–Al75 2.35, Cl103–Al88 2.43", "Cl: Cl104–Al88 2.29", "Cl: Cl105–Al88 2.41, Cl105–Al89 2.42", "TMEDA: N111–Al88 2.22"], "rise_from_its_starting_place_Å": 1.13, "bader_charges_e": {"Al88": 2.54, "Cl104": -0.83, "Cl105": -0.83, "N106": -1.06, "N111": -1.13, "sum over the ligands": -2.49}, "gap_eV": {"r²SCAN+rVV10": 4.55, "HSE06-D3(BJ)": 5.55}, "band_edges_from_the_vacuum_eV": {"r²SCAN+rVV10": {"highest_filled": -5.66, "lowest_empty": -1.11}, "HSE06-D3(BJ)": {"highest_filled": -6.42, "lowest_empty": -0.87}}, "dipole_e_Å": 0.42, "positions_Å": "O61 0.58 5.12 15.04; O67 -3.05 3.22 12.92; O69 2.87 3.93 14.98; Al75 -1.42 2.45 15.44; O82 1.56 7.42 15.07; Al88 -0.13 4.89 16.73; Al89 -2.71 5.56 15.25; O90 -1.70 4.22 15.99; H100 2.46 3.64 15.81; H101 -3.11 4.12 12.52; H102 0.64 7.57 15.31; Cl103 0.32 2.52 17.02; Cl104 1.95 5.47 17.51; Cl105 -1.21 7.03 16.45; N106 -3.97 5.83 17.58; C107 -4.91 4.72 17.74; C108 -4.72 7.09 17.56; C109 -3.12 5.90 18.77; C110 -2.20 4.71 19.02; N111 -0.73 4.95 18.86; C112 -0.35 6.23 19.53; C113 -0.07 3.89 19.67; H114 -5.67 4.76 16.97; H115 -4.40 3.76 17.65; H116 -5.42 4.78 18.72; H117 -4.05 7.92 17.36; H118 -5.22 7.25 18.53; H119 -5.49 7.06 16.80; H120 -3.78 6.02 19.65; H121 -2.54 6.82 18.70; H122 -2.35 4.38 20.06; H123 -2.46 3.88 18.37; H124 0.72 6.21 19.71; H125 -0.58 7.09 18.91; H126 -0.87 6.31 20.49; H127 1.00 3.90 19.47; H128 -0.26 4.10 20.73; H129 -0.48 2.92 19.42"}, {"state": "TMEDA", "formula": "C₆H₁₆N₂", "bader_charges_e": {"N6": -1.03}}, {"state": "the surface without its Al atom and with 3 H in its place", "formula": "Al₃₅H₉O₅₇", "other_starts_relaxed_by_dft_lie_higher_by_eV": [0.63, 0.64, 0.72, 0.78, 0.79], "bonded_neighbours_Å": {"H99": "O71 0.96", "H100": "O82 1.01", "H101": "O61 0.96", "O61": "H101 0.96, Al73 1.76", "O82": "H100 1.01, Al80 1.75, Al54 1.78", "Al54": "O79 1.78, O82 1.78, O56 1.88, O42 1.93, O89 1.96", "Al80": "O69 1.67, O82 1.75, O46 1.79, O76 1.82", "Al73": "O85 1.70, O61 1.76, O57 1.81, O76 1.83", "Al88": "O89 1.73, O56 1.75, O81 1.78, O78 1.82", "Al75": "O89 1.80, O71 1.81, O77 1.82, O79 1.85, O67 1.91", "Al63": "O48 1.81, O79 1.82, O66 1.86, O52 1.86, O77 1.94"}, "gap_eV": {"r²SCAN+rVV10": 4.41, "HSE06-D3(BJ)": 5.43}, "dipole_e_Å": -0.17, "positions_Å": "Al54 9.90 4.70 13.91; O61 11.55 8.04 15.50; Al63 10.73 1.31 13.69; O71 7.02 2.21 15.61; Al73 13.11 8.31 14.74; Al75 8.63 2.67 14.93; Al80 12.75 5.33 14.39; O82 11.09 5.69 14.79; Al88 7.49 5.47 14.79; H99 6.67 2.26 16.50; H100 10.97 6.64 15.09; H101 11.05 8.84 15.70"}, {"state": "AlCl₃(TMEDA)", "formula": "AlC₆H₁₆N₂Cl₃", "other_starts_relaxed_by_dft_lie_higher_by_eV": [0.03], "bonded_neighbours_Å": {"Al1": "N10 2.15, N5 2.23, Cl3 2.16, Cl4 2.17, Cl2 2.20"}, "bader_charges_e": {"Al1": 2.48, "Cl2": -0.84, "Cl3": -0.83, "Cl4": -0.84, "N5": -1.15, "N10": -1.17}, "homo_lumo_gap_eV": {"r²SCAN+rVV10": 5.77, "HSE06-D3(BJ)": 6.08}, "positions_Å": "Al1 8.06 9.14 7.85; Cl2 7.58 10.52 6.20; Cl3 9.76 8.08 7.03; Cl4 6.12 8.19 7.91; N5 8.42 8.21 9.85; C6 7.30 8.42 10.79; C7 8.67 6.76 9.77; C8 9.63 8.89 10.34; C9 9.38 10.38 10.30; N10 8.93 10.78 8.94; C11 10.12 11.23 8.17; C12 7.99 11.92 9.06; H13 7.62 8.20 11.81; H14 6.91 9.43 10.73; H15 6.49 7.75 10.51; H16 9.56 6.57 9.17; H17 7.81 6.29 9.29; H18 8.80 6.34 10.77; H19 10.45 8.62 9.68; H20 9.87 8.57 11.36; H21 10.28 10.94 10.58; H22 8.60 10.65 11.02; H23 9.81 11.44 7.15; H24 10.53 12.13 8.64; H25 10.87 10.44 8.16; H26 8.46 12.72 9.65; H27 7.74 12.28 8.07; H28 7.08 11.60 9.56"}, {"state": "HCl", "formula": "HCl", "bonded_neighbours_Å": {"H1": "Cl2 1.28"}, "bader_charges_e": {"H1": 0.29, "Cl2": -0.29}}]}, "notes_on_the_results": {"doubts": ["In the surface with 3 Cl and 1 TMEDA on its Al atom and 3 H on its O atoms the ligands come within 2.9 Å of their periodic images, so its energy is that of a crowded layer."]}, "run_times": ["r²SCAN+rVV10 relaxation in our DFT code, with the learned potential PET-MAD choosing the steps, 28 runs (99 to 129 atoms): 27 to 157 s each on 16 vCPUs (AMD EPYC, AMD EPYC 9755, Intel Xeon, Intel Xeon 6975P-C).", "r²SCAN+rVV10 single point in our DFT code, with a search for lower electronic states, 28 runs (99 to 129 atoms): 37 to 331 s each on 16 vCPUs (AMD EPYC, AMD EPYC 9755, Intel Xeon, Intel Xeon 6975P-C).", "search for low forms with the learned potential PET-MAD and D3(BJ), 21 runs (101 to 129 atoms): 808 to 4,673 s each on 16 vCPUs (AMD EPYC, Intel Xeon).", "search for low forms with the learned potential PET-MAD and D3(BJ), 2 runs (99 atoms): 2,168 to 2,262 s each on 32 vCPUs (AMD EPYC).", "rev-vdW-DF2 single point in our DFT code, with a search for lower electronic states, 5 runs (99 to 129 atoms): 28 to 135 s each on 16 vCPUs (AMD EPYC, AMD EPYC 9755, Intel Xeon).", "RPBE single point in our DFT code, with a search for lower electronic states, 5 runs (99 to 129 atoms): 36 to 96 s each on 16 vCPUs (AMD EPYC, AMD EPYC 9755, Intel Xeon).", "HSE06-D3(BJ) single point in our DFT code, with a search for lower electronic states (99 atoms): 18 s on one H200.", "ωB97M-V single point in our DFT code, with a search for lower electronic states (99 atoms): 24 s on one H200.", "HSE06-D3(BJ) single point in our DFT code, with a search for lower electronic states, 2 runs (105 to 129 atoms): 15 to 16 s each on one H100.", "ωB97M-V single point in our DFT code, with a search for lower electronic states, 2 runs (105 to 129 atoms): 25 to 29 s each on one H100.", "search for a molecule's low forms with the learned potential OrbMol-v2, 3 runs (2 to 28 atoms): 9 to 73 s each on 8 vCPUs (AMD EPYC).", "r²SCAN+rVV10 relaxation of a molecule in our DFT code, with the learned potential OrbMol-v2 choosing the steps, 4 runs (2 to 28 atoms): 13 to 68 s each on 16 vCPUs (AMD EPYC, Intel Xeon).", "r²SCAN+rVV10 single point of a molecule in our DFT code, with a search for lower electronic states, 2 runs (2 to 24 atoms): 37 to 62 s each on 8 vCPUs (AMD EPYC).", "rev-vdW-DF2 single point of a molecule in our DFT code, with a search for lower electronic states, 2 runs (2 to 24 atoms): 21 to 32 s each on 8 vCPUs (AMD EPYC).", "RPBE single point of a molecule in our DFT code, with a search for lower electronic states, 2 runs (2 to 24 atoms): 9 to 18 s each on 8 vCPUs (AMD EPYC).", "HSE06-D3(BJ) single point of a molecule in our DFT code, with a search for lower electronic states (24 atoms): 14 s on one H200.", "ωB97M-V single point of a molecule in our DFT code, with a search for lower electronic states (24 atoms): 26 s on one H200.", "HSE06-D3(BJ) single point in our DFT code, with a search for lower electronic states, 2 runs (101 atoms): 112 to 121 s each on 16 vCPUs (AMD EPYC).", "ωB97M-V single point in our DFT code, with a search for lower electronic states, 2 runs (101 atoms): 477 to 789 s each on 16 vCPUs (AMD EPYC, Intel Xeon).", "r²SCAN+rVV10 single point of a molecule in our DFT code, with a search for lower electronic states, 2 runs (28 atoms): 79 to 135 s each on 16 vCPUs (Intel Xeon).", "rev-vdW-DF2 single point of a molecule in our DFT code, with a search for lower electronic states (28 atoms): 73 s on 16 vCPUs (Intel Xeon).", "RPBE single point of a molecule in our DFT code, with a search for lower electronic states (28 atoms): 66 s on 16 vCPUs (Intel Xeon).", "HSE06-D3(BJ) single point of a molecule in our DFT code, with a search for lower electronic states (28 atoms): 59 s on 16 vCPUs (AMD EPYC).", "ωB97M-V single point of a molecule in our DFT code, with a search for lower electronic states (28 atoms): 125 s on 16 vCPUs (AMD EPYC).", "HSE06-D3(BJ) single point of a molecule in our DFT code, with a search for lower electronic states (2 atoms): 17 s on 8 vCPUs (AMD EPYC).", "ωB97M-V single point of a molecule in our DFT code, with a search for lower electronic states (2 atoms): 60 s on 8 vCPUs (AMD EPYC)."]}